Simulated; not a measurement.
{"material": "amorphous Ta₀.₉Si₀.₁O₂.₄₅ on GaN", "family": "amorphous insulators on GaN and silicon carbide", "design": {"channel": "GaN", "host": "Ta", "guest": "Si", "share": 0.1, "nitrogen": 0}, "what": "one cell of amorphous Ta₀.₉Si₀.₁O₂.₄₅", "formula": "Ta26O71Si3", "method": "Quenched from the melt with the learned potential PET-MAD, which also gave the vibrations, and relaxed with its cell in r²SCAN (our DFT code). The gap with vibrations is from one snapshot, so its difference from the gap at rest is noisy. A gap is at Γ. It passes over one filled level for every 20 anions, and up to as many empty ones that are spread over fewer than ten atoms. The optical permittivity is from r²SCAN in VASP.", "check_against_measurements": {"summary": "Barriers for holes were compared with 18 photoemission values from three groups, mostly of simple oxides on GaN. A change of insulator within one group's values was 0.63 eV off, against 1.03 eV for predicting no change, but among the metal oxides alone it was hardly better than predicting no change. Barriers for electrons failed the same check (1.6 eV off, no better than no change), and oxynitrides, the interface's own dipole and the other properties are unchecked.", "properties": {"barrier for holes": {"bar": "missed, with an error in a change of 0.63 eV, where 0.5 was allowed and predicting no change gives 1.03", "least_change_taken_as_resolved": "0.65 eV"}}, "failed": {"barrier for electrons": "an error in a change of 1.63 eV, against a bar of 0.50 and 1.60 for predicting no change"}}, "known_limit": "Against 12 measured cases on GaN and SiC, ten of this method's conduction edges were within about 0.8 eV, as often high as low. MgO's was about 3 eV too low, and that of an oxide of Al and Ti 1.5 eV too high. So a change in the barrier for electrons between insulators was no better than predicting none.", "caveats": ["By our own rule, a cell is partly crystallised if its cations' strongest Bragg peak is over half a perfect crystal's. Glassy ones have 0.15 to 0.4 of it, and some lie between.", "The hybrid's gaps of these glasses can miss those of real films by about 2 eV either way. Silica's is 9.9 eV against a measured 8.9 (Afanas'ev and Stesmans, 2000), and MgO's barriers on GaN are 2.3 eV for holes and 0.1 for electrons, against a measured 1.2 and 2.8 (Supardan and colleagues, 2019)."], "quench_ps": 13.8, "partly_crystallised": false, "density_g_cm3": 6.158, "optical_permittivity_zz": 3.654, "gap_ev": {"r2scan": 4.129, "hse06": 5.205, "dielectric_dependent_pbe0": 6.194, "dielectric_dependent_pbe0_with_vibrations": 5.875}, "cations": {"Si": {"anions_around": 4.0, "median_bond_angstrom": 1.63}, "Ta": {"anions_around": 5.462, "median_bond_angstrom": 1.947}}, "largest_force_left_ev_angstrom": 0.049, "structure_from_learned_potential": {"lattice_angstrom": [[11.634, 0.0, 0.0], [0.0, 11.634, 0.0], [0.0, 0.0, 11.634]], "sites_fractional": [["O", 0.1217, 0.3746, 0.6232], ["Ta", 0.1981, 0.7306, 0.7068], ["O", 0.8759, 0.5572, 0.7434], ["O", 0.535, 0.661, 0.983], ["Ta", 0.2236, 0.3574, 0.3119], ["O", 0.9454, 0.0405, 0.0862], ["O", 0.3419, 0.2822, 0.6667], ["Ta", 0.9934, 0.4362, 0.1608], ["O", 0.1745, 0.7056, 0.1696], ["O", 0.9385, 0.833, 0.919], ["Ta", 0.0102, 0.4994, 0.6569], ["O", 0.8965, 0.4396, 0.0122], ["O", 0.271, 0.3933, 0.4555], ["O", 0.4646, 0.0285, 0.5717], ["O", 0.4871, 0.21, 0.0499], ["Ta", 0.4106, 0.5761, 0.889], ["Ta", 0.0556, 0.1395, 0.4315], ["Ta", 0.8561, 0.9489, 0.9969], ["O", 0.3189, 0.6063, 0.0178], ["Ta", 0.5546, 0.0968, 0.45], ["O", 0.2489, 0.0753, 0.7058], ["O", 0.4586, 0.2217, 0.4816], ["O", 0.7755, 0.8971, 0.1227], ["Si", 0.7789, 0.5141, 0.9996], ["O", 0.3283, 0.2519, 0.2338], ["O", 0.9111, 0.0169, 0.7598], ["O", 0.816, 0.238, 0.6789], ["O", 0.0241, 0.4111, 0.8092], ["O", 0.6403, 0.7374, 0.2633], ["O", 0.9205, 0.2226, 0.4557], ["O", 0.0465, 0.0895, 0.5942], ["O", 0.4783, 0.5451, 0.1955], ["Ta", 0.4438, 0.1498, 0.1944], ["O", 0.5403, 0.5752, 0.7699], ["O", 0.7857, 0.6725, 0.4389], ["O", 0.4124, 0.0584, 0.3403], ["O", 0.0791, 0.1678, 0.8516], ["O", 0.6046, 0.6643, 0.5403], ["O", 0.7286, 0.3446, 0.3771], ["O", 0.273, 0.7647, 0.56], ["Ta", 0.5826, 0.3239, 0.9715], ["Ta", 0.0049, 0.2998, 0.9158], ["Si", 0.3296, 0.7541, 0.433], ["O", 0.0631, 0.6707, 0.7958], ["O", 0.0104, 0.0135, 0.3458], ["O", 0.0787, 0.4433, 0.2962], ["O", 0.033, 0.7156, 0.3481], ["O", 0.6925, 0.4397, 0.9225], ["Ta", 0.9241, 0.745, 0.4624], ["Ta", 0.5797, 0.6473, 0.1379], ["O", 0.3041, 0.6415, 0.3573], ["O", 0.9869, 0.6483, 0.5716], ["O", 0.2682, 0.4698, 0.2002], ["O", 0.6925, 0.1607, 0.4978], ["O", 0.1156, 0.2316, 0.3141], ["O", 0.8032, 0.104, 0.2592], ["O", 0.6179, 0.2318, 0.8417], ["Ta", 0.4398, 0.9, 0.2807], ["Ta", 0.7914, 0.3069, 0.5315], ["O", 0.8221, 0.8632, 0.3543], ["O", 0.9766, 0.6015, 0.1577], ["O", 0.8848, 0.3337, 0.2141], ["Si", 0.0421, 0.7161, 0.2074], ["O", 0.1299, 0.882, 0.7353], ["O", 0.2232, 0.1349, 0.4798], ["O", 0.3203, 0.7073, 0.8004], ["O", 0.4709, 0.7791, 0.4218], ["Ta", 0.2772, 0.4283, 0.6325], ["O", 0.3197, 0.4801, 0.7848], ["O", 0.818, 0.6386, 0.9503], ["O", 0.7124, 0.551, 0.1177], ["O", 0.6783, 0.305, 0.1076], ["O", 0.2957, 0.8664, 0.3517], ["O", 0.9867, 0.838, 0.1749], ["Ta", 0.0917, 0.0436, 0.7357], ["O", 0.0828, 0.3429, 0.0581], ["O", 0.432, 0.9935, 0.1414], ["Ta", 0.8872, 0.9578, 0.243], ["O", 0.698, 0.8833, 0.5418], ["Ta", 0.5676, 0.5338, 0.6199], ["O", 0.4295, 0.7603, 0.1811], ["O", 0.861, 0.232, 0.9075], ["O", 0.4647, 0.4286, 0.9528], ["O", 0.669, 0.4095, 0.5945], ["O", 0.7427, 0.034, 0.9231], ["Ta", 0.3149, 0.6229, 0.1869], ["Ta", 0.7536, 0.151, 0.8029], ["Ta", 0.3423, 0.1426, 0.5828], ["Ta", 0.7435, 0.2534, 0.2472], ["O", 0.6948, 0.0374, 0.7014], ["Ta", 0.9027, 0.6948, 0.8269], ["O", 0.7959, 0.7887, 0.7427], ["O", 0.9076, 0.4253, 0.5574], ["O", 0.4209, 0.5018, 0.5722], ["O", 0.5829, 0.1807, 0.2779], ["O", 0.5879, 0.9415, 0.3569], ["Ta", 0.6496, 0.7795, 0.4226], ["O", 0.1759, 0.5751, 0.6393], ["Ta", 0.806, 0.9242, 0.659], ["O", 0.9293, 0.8807, 0.5577]]}, "structure_after_r2scan": {"lattice_angstrom": [[11.672, 0.313, -0.054], [0.313, 11.6, -0.353], [-0.054, -0.353, 11.818]], "sites_fractional": [["O", 0.1187, 0.3802, 0.6142], ["Ta", 0.1934, 0.7334, 0.7011], ["O", 0.8647, 0.5629, 0.7359], ["O", 0.5166, 0.6624, 0.9846], ["Ta", 0.2298, 0.3494, 0.3063], ["O", 0.9599, 0.04, 0.0844], ["O", 0.3355, 0.2868, 0.6682], ["Ta", 0.9838, 0.4398, 0.1596], ["O", 0.1618, 0.6774, 0.1714], ["O", 0.9478, 0.82, 0.9316], ["Ta", 0.0033, 0.5091, 0.6493], ["O", 0.8902, 0.4457, 0.0084], ["O", 0.2723, 0.3916, 0.4498], ["O", 0.4781, 0.0371, 0.5775], ["O", 0.4944, 0.203, 0.0549], ["Ta", 0.3962, 0.5715, 0.8882], ["Ta", 0.0645, 0.1428, 0.435], ["Ta", 0.8661, 0.9507, 0.9996], ["O", 0.3096, 0.5959, 0.0195], ["Ta", 0.5563, 0.1016, 0.4523], ["O", 0.2576, 0.0723, 0.704], ["O", 0.4516, 0.2235, 0.4861], ["O", 0.7847, 0.9139, 0.123], ["Si", 0.7688, 0.5218, 0.0004], ["O", 0.3275, 0.2263, 0.2321], ["O", 0.9237, 0.0199, 0.7611], ["O", 0.8153, 0.2377, 0.681], ["O", 0.0198, 0.4225, 0.8027], ["O", 0.6025, 0.7688, 0.2622], ["O", 0.9196, 0.2158, 0.4607], ["O", 0.0534, 0.0913, 0.5944], ["O", 0.4839, 0.5434, 0.187], ["Ta", 0.4587, 0.134, 0.1906], ["O", 0.5286, 0.572, 0.7758], ["O", 0.7738, 0.6732, 0.3869], ["O", 0.4291, 0.0524, 0.3388], ["O", 0.084, 0.1808, 0.8439], ["O", 0.6158, 0.6543, 0.5508], ["O", 0.7249, 0.3495, 0.3867], ["O", 0.2714, 0.7676, 0.5617], ["Ta", 0.577, 0.3219, 0.9788], ["Ta", 0.0015, 0.3167, 0.9074], ["Si", 0.327, 0.7561, 0.4354], ["O", 0.0491, 0.6706, 0.769], ["O", 0.0314, 0.0201, 0.3376], ["O", 0.089, 0.4462, 0.2774], ["O", 0.0241, 0.7158, 0.3502], ["O", 0.6804, 0.438, 0.9368], ["Ta", 0.9048, 0.7494, 0.4531], ["Ta", 0.5645, 0.6569, 0.1343], ["O", 0.2964, 0.6452, 0.3547], ["O", 0.9577, 0.6355, 0.5492], ["O", 0.2903, 0.4536, 0.2055], ["O", 0.6944, 0.1634, 0.4966], ["O", 0.1141, 0.2401, 0.3274], ["O", 0.8154, 0.1186, 0.2557], ["O", 0.6216, 0.2268, 0.8486], ["Ta", 0.4547, 0.8868, 0.2897], ["Ta", 0.7901, 0.3029, 0.5379], ["O", 0.8484, 0.8838, 0.3542], ["O", 0.9564, 0.6046, 0.1631], ["O", 0.8769, 0.3469, 0.2159], ["Si", 0.0334, 0.7104, 0.2119], ["O", 0.1325, 0.887, 0.7418], ["O", 0.2302, 0.1286, 0.4823], ["O", 0.3066, 0.7064, 0.8033], ["O", 0.4686, 0.7589, 0.4308], ["Ta", 0.2724, 0.432, 0.6226], ["O", 0.3071, 0.4851, 0.778], ["O", 0.7999, 0.6391, 0.9419], ["O", 0.7104, 0.5725, 0.1192], ["O", 0.6667, 0.3171, 0.1196], ["O", 0.3086, 0.8731, 0.3632], ["O", 0.9942, 0.8365, 0.174], ["Ta", 0.1014, 0.0514, 0.7334], ["O", 0.0778, 0.3481, 0.0509], ["O", 0.4642, 0.9716, 0.1494], ["Ta", 0.9023, 0.968, 0.2429], ["O", 0.7412, 0.8392, 0.5398], ["Ta", 0.5609, 0.5323, 0.6266], ["O", 0.4068, 0.7532, 0.1825], ["O", 0.8649, 0.2386, 0.9007], ["O", 0.4549, 0.4208, 0.9432], ["O", 0.6595, 0.4022, 0.6054], ["O", 0.7581, 0.038, 0.9166], ["Ta", 0.3115, 0.6112, 0.1895], ["Ta", 0.7624, 0.1513, 0.8016], ["Ta", 0.3453, 0.1419, 0.5885], ["Ta", 0.7415, 0.2649, 0.251], ["O", 0.7119, 0.0371, 0.6858], ["Ta", 0.894, 0.6939, 0.8311], ["O", 0.7995, 0.8035, 0.7577], ["O", 0.8991, 0.4205, 0.5629], ["O", 0.416, 0.5052, 0.5733], ["O", 0.5891, 0.177, 0.2793], ["O", 0.5901, 0.9296, 0.3977], ["Ta", 0.6404, 0.7635, 0.435], ["O", 0.1702, 0.5804, 0.621], ["Ta", 0.8292, 0.9213, 0.6634], ["O", 0.9518, 0.8724, 0.5631]]}, "run_times": ["r²SCAN and HSE06 on the channel's crystal in our DFT code (4 atoms): 11 s on 16 vCPUs (Intel Xeon).", "melt, quench and vibrations of the glass with PET-MAD, 6 runs (100 atoms): 1,555 to 1,980 s each on 4 vCPUs (AMD EPYC).", "r²SCAN relaxation of the glass in our DFT code, 6 runs (100 atoms): 198 to 371 s each on 16 vCPUs (AMD EPYC, Intel Xeon).", "levels of the glass in our DFT code, once with HSE06 and twice with dielectric-dependent PBE0, 6 runs (100 atoms): 230 to 503 s each on 16 vCPUs (AMD EPYC, Intel Xeon).", "melt and quench of the insulator on the channel with PET-MAD, 10 runs (284 atoms): 719 to 1,578 s each on 16 vCPUs (AMD EPYC, Intel Xeon).", "r²SCAN relaxation of the stack in our DFT code, 10 runs (374 atoms): 384 to 669 s each on 16 vCPUs (AMD EPYC, Intel Xeon)."]}